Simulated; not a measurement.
{"material": "amorphous SiO₂/largely crystalline HfO₂ with an oxide layer of 50% Lu and 50% V", "family": "dipole layers between amorphous silica and largely crystalline hafnia", "design": {"dopant": "V", "codopant": "Lu", "share": 50}, "added_cations_1e14_per_cm2": {"Lu": 3.63, "V": 3.63}, "method": "Learned potentials made this structure. NEP89 quenched the two films, and PET-MAD relaxed them, and then, with every mass set to 25 u, melted the middle of the stack at 5000 K, held it at 3200 K for 4.5 ps, cooled it to 1400 K in 9 ps and then to 100 K, and relaxed it. r²SCAN at 500 eV (PAW, Γ point, dipole correction) then relaxed it for up to 12 steps, towards 0.12 eV/Å. Atoms tagged 0 stayed where the potentials put them, and those tagged 2 moved as one body. The undoped stacks' and crystalline oxides' values were calculated beforehand in the DFT code, with the same PAW files. A threshold shift is the vacuum step of a blank, which is the same stack with a layer of HfO₂, less this stack's.", "check_against_measurements": "This method missed its check: for six elements, differences between mean shifts were 0.32 V off, where 0.25 was allowed and predicting no change gives 0.44. That supports a large change's direction, and not its size. The other quantities are unchecked. No measured shift was compared for Lu. No measured shift was compared for V.", "limits": "There is no silicon channel, gate metal or fixed charge, and the layer was put at the interface by hand. The potentials have no explicit long-range electrostatics. PET-MAD's energies favour large dipoles more than r²SCAN's do, so it probably exaggerates differences between layers. The slab's free faces can set its gap. The melt's height is fixed by an assumed volume for each oxide, which the added thickness mostly repeats.", "note": "This is one small glass. Its step scatters from glass to glass by 0.6 to 1.2 V, depending on the layer, so only the mean of many is a prediction. A state's shares are as the DFT code divides it among the atoms, and another division would give other shares.", "zero_of_the_shifts": "The blank only adds HfO₂ to HfO₂, which should shift nothing, yet its vacuum step lies 0.26 ± 0.05 V from that of the stack with no layer, for an unknown cause. So the zero of these shifts is unsure by about that much, and those from the blank were mostly more negative than the measured ones. This layer's mean shift is negative from the blank and positive from the stack with no layer, so the calculation doesn't show which way it moves a threshold.", "threshold_shift_of_all_cells_V": {"mean": -0.132, "standard_error": 0.076, "cells": 128, "mean_from_the_stack_with_no_layer": 0.132}, "r2SCAN": {"vacuum_step_hafnia_less_silica_eV": -2.375, "slab_gap_eV": 1.508, "highest_filled_state_shares": {"O": 0.92, "Si": 0.04, "Hf": 0.0, "Lu": 0.04, "V": 0.0}, "lowest_empty_state_shares": {"O": 0.23, "Si": 0.0, "Hf": 0.03, "Lu": 0.0, "V": 0.74}, "threshold_shift_V": 0.431, "largest_force_left_eV_per_angstrom": 0.083, "dopants": {"Lu": {"effective_coordination_number": 4.81, "oxygen_bond_angstrom": 2.166, "share_of_its_oxygens_on_Si": 0.4, "share_of_its_oxygens_on_Hf": 0.5}, "V": {"effective_coordination_number": 4.02, "oxygen_bond_angstrom": 1.739, "share_of_its_oxygens_on_Si": 0.24, "share_of_its_oxygens_on_Hf": 0.53}}, "Si_O_Si_bridges": 41, "oxygens_on_one_Si": 14, "O_O_bonds": 0}, "structure_from_the_learned_potentials": {"cell_angstrom": [10.5, 10.5, 30.0], "elements": "O O O O O Si Si O Si Si Si Si O O O O O O Si O O O Si O Si Si O Si Si O O O O O O Si O O O O Si O O O O Si Si Si O O O Si Si Si O O O O O O O Si O O O Si O O Si Si O O Hf Hf O Hf Hf O Hf O O O O O Hf O O O O Hf O O Hf Hf Hf Hf Hf O Hf O O Hf Hf O O O O O O O O Hf O O Hf O Hf O O O O O Hf O O Hf O O O O O Hf O O O O Hf O Hf O O O Hf O Lu O V O V O O O V O O Lu O O O O V O O Lu Lu O O O", "tags": "111000101010110100111100010011000101110011101011010100111101110001110000212121122211121111122121111122212111222222222221211111122122211121121222111111111111111111111111", "positions_angstrom": [[4.816, 0.355, 11.366], [0.467, 8.615, 8.813], [9.104, 0.225, 13.021], [3.056, 2.138, 5.601], [9.836, 2.84, 7.894], [6.588, 8.017, 8.85], [8.035, 4.775, 11.96], [6.633, 6.939, 7.646], [2.086, 8.302, 9.262], [5.746, 5.693, 7.158], [6.089, 4.066, 15.698], [9.728, 3.36, 6.339], [9.405, 9.496, 10.714], [4.726, 2.793, 12.562], [7.892, 8.933, 8.696], [10.371, 4.169, 14.138], [4.562, 0.267, 6.768], [6.863, 2.815, 7.834], [5.902, 6.709, 11.479], [2.444, 3.728, 13.588], [5.572, 3.858, 17.195], [6.771, 7.5, 10.364], [1.737, 2.535, 6.434], [1.404, 1.349, 7.511], [3.181, 6.99, 7.014], [0.026, 5.422, 10.404], [0.522, 5.616, 8.843], [4.098, 9.515, 7.635], [10.064, 9.874, 12.137], [9.208, 4.332, 20.733], [2.936, 9.624, 8.786], [5.341, 8.984, 8.524], [10.031, 4.957, 6.464], [0.93, 4.48, 11.387], [1.696, 6.51, 6.612], [1.276, 1.566, 11.355], [4.411, 7.111, 11.172], [6.806, 1.116, 14.518], [3.284, 7.019, 8.648], [5.412, 4.876, 8.52], [0.966, 3.935, 12.952], [0.46, 1.801, 9.991], [6.514, 5.22, 11.546], [1.871, 3.975, 7.203], [2.295, 1.169, 16.779], [6.883, 3.196, 6.239], [3.392, 8.712, 14.92], [4.03, 3.8, 13.568], [3.531, 8.483, 6.512], [4.705, 3.366, 15.038], [0.426, 2.668, 5.479], [5.262, 6.49, 14.196], [5.512, 3.273, 8.634], [0.095, 1.511, 8.466], [8.972, 5.046, 10.616], [2.803, 1.978, 11.063], [0.242, 6.898, 11.043], [8.122, 3.255, 12.402], [6.562, 4.777, 6.109], [2.632, 8.501, 13.481], [6.018, 7.377, 13.056], [9.433, 9.393, 9.105], [9.449, 0.382, 8.368], [4.343, 6.039, 6.434], [8.344, 2.953, 5.631], [4.443, 1.889, 11.232], [5.319, 2.69, 10.113], [4.344, 7.399, 15.145], [0.892, 5.282, 7.304], [4.426, 1.811, 6.392], [4.299, 2.592, 7.815], [5.72, 2.302, 5.544], [7.41, 1.851, 24.091], [0.372, 2.88, 20.389], [2.157, 0.708, 24.511], [0.554, 8.431, 20.36], [3.909, 1.858, 24.091], [5.614, 9.476, 20.81], [8.891, 5.127, 15.071], [2.154, 5.961, 24.519], [0.406, 3.111, 22.512], [9.157, 8.401, 24.46], [0.429, 6.756, 19.195], [9.789, 4.115, 16.908], [3.799, 2.629, 20.477], [5.662, 0.707, 24.514], [3.801, 3.773, 18.819], [7.451, 4.427, 18.905], [4.101, 9.192, 18.724], [7.407, 2.935, 20.341], [0.721, 4.429, 19.028], [0.404, 5.636, 22.704], [3.904, 7.111, 24.088], [2.421, 10.121, 17.927], [9.157, 9.769, 22.982], [5.453, 5.195, 18.918], [7.271, 8.164, 20.426], [5.628, 4.18, 20.811], [9.318, 5.328, 18.634], [5.658, 6.904, 20.37], [9.154, 5.959, 24.521], [0.406, 1.854, 24.092], [5.658, 9.772, 22.986], [5.254, 0.882, 16.835], [5.656, 5.963, 24.518], [10.293, 1.871, 15.672], [4.452, 9.916, 14.451], [2.249, 4.384, 20.9], [7.409, 0.386, 22.693], [5.656, 3.15, 24.466], [9.158, 3.146, 24.474], [2.156, 9.775, 22.982], [2.154, 8.402, 24.454], [0.406, 8.362, 22.502], [7.407, 7.108, 24.091], [0.406, 0.389, 22.696], [9.156, 4.518, 22.999], [7.416, 3.109, 22.512], [5.653, 8.404, 24.46], [5.804, 6.624, 17.689], [3.908, 8.363, 22.502], [7.587, 3.572, 15.32], [3.715, 2.582, 17.139], [2.255, 9.417, 20.784], [0.071, 1.956, 18.423], [5.657, 0.307, 19.059], [4.408, 5.358, 13.426], [7.412, 8.358, 22.504], [3.906, 5.636, 22.705], [1.051, 0.031, 11.818], [3.91, 0.389, 22.698], [5.657, 4.524, 22.996], [2.159, 3.149, 24.466], [8.316, 7.016, 19.212], [1.332, 6.174, 13.275], [8.851, 6.373, 16.652], [0.405, 7.11, 24.088], [8.435, 5.743, 13.243], [3.933, 8.042, 20.376], [9.156, 0.703, 24.512], [9.184, 9.308, 20.76], [7.409, 5.635, 22.705], [2.154, 4.522, 22.995], [3.909, 3.111, 22.509], [8.817, 2.012, 13.887], [7.258, 9.391, 18.761], [0.462, 2.776, 16.875], [6.277, 5.636, 15.173], [5.877, 0.084, 15.382], [9.179, 1.737, 20.628], [2.582, 9.003, 16.266], [3.788, 1.242, 18.808], [1.189, 7.515, 12.391], [6.839, 9.302, 15.852], [7.326, 1.516, 18.802], [7.358, 7.755, 17.235], [10.431, 8.514, 13.022], [3.396, 6.312, 19.022], [5.61, 1.647, 20.589], [2.216, 8.314, 10.889], [1.932, 5.713, 19.72], [2.001, 1.817, 20.652], [0.562, 2.362, 12.59], [4.011, 9.03, 11.897], [9.129, 0.365, 19.049], [2.009, 3.587, 16.627], [0.566, 9.64, 18.685], [2.076, 6.953, 20.957]]}, "structure_after_r2SCAN": {"cell_angstrom": [10.5, 10.5, 30.0], "elements": "O O O O O Si Si O Si Si Si Si O O O O O O Si O O O Si O Si Si O Si Si O O O O O O Si O O O O Si O O O O Si Si Si O O O Si Si Si O O O O O O O Si O O O Si O O Si Si O O Hf Hf O Hf Hf O Hf O O O O O Hf O O O O Hf O O Hf Hf Hf Hf Hf O Hf O O Hf Hf O O O O O O O O Hf O O Hf O Hf O O O O O Hf O O Hf O O O O O Hf O O O O Hf O Hf O O O Hf O Lu O V O V O O O V O O Lu O O O O V O O Lu Lu O O O", "tags": "111000101010110100111100010011000101110011101011010100111101110001110000212121122211121111122121111122212111222222222221211111122122211121121222111111111111111111111111", "positions_angstrom": [[4.909, 0.313, 11.315], [0.468, 8.613, 8.822], [9.132, 0.211, 13.034], [3.056, 2.138, 5.601], [9.836, 2.84, 7.894], [6.588, 8.017, 8.85], [8.124, 4.781, 11.89], [6.633, 6.939, 7.646], [2.087, 8.298, 9.251], [5.746, 5.693, 7.158], [6.287, 4.133, 15.573], [9.728, 3.36, 6.339], [9.389, 9.468, 10.72], [4.8, 2.734, 12.547], [7.892, 8.933, 8.696], [10.513, 4.203, 14.047], [4.562, 0.267, 6.768], [6.863, 2.815, 7.834], [5.906, 6.622, 11.412], [2.553, 3.703, 13.523], [5.825, 3.987, 17.091], [6.761, 7.497, 10.357], [1.737, 2.535, 6.434], [1.404, 1.349, 7.511], [3.181, 6.99, 7.014], [0.093, 5.45, 10.403], [0.522, 5.616, 8.843], [4.098, 9.515, 7.635], [10.068, 9.843, 12.134], [9.523, 4.618, 20.518], [2.936, 9.624, 8.786], [5.341, 8.984, 8.524], [10.031, 4.957, 6.464], [1.018, 4.492, 11.358], [1.696, 6.51, 6.612], [1.331, 1.501, 11.315], [4.402, 6.936, 11.098], [6.888, 1.279, 14.313], [3.284, 7.019, 8.648], [5.412, 4.876, 8.52], [1.087, 3.886, 12.876], [0.496, 1.798, 9.982], [6.58, 5.168, 11.511], [1.871, 3.975, 7.203], [2.568, 1.342, 16.591], [6.883, 3.196, 6.239], [3.536, 8.795, 14.836], [4.136, 3.796, 13.509], [3.531, 8.483, 6.512], [4.869, 3.415, 14.981], [0.426, 2.668, 5.479], [5.322, 6.517, 14.123], [5.512, 3.273, 8.634], [0.095, 1.511, 8.466], [9.037, 5.077, 10.557], [2.863, 1.9, 11.054], [0.312, 6.907, 11.063], [8.256, 3.265, 12.317], [6.562, 4.777, 6.109], [2.752, 8.599, 13.412], [6.022, 7.394, 12.942], [9.43, 9.392, 9.106], [9.449, 0.382, 8.368], [4.343, 6.039, 6.434], [8.344, 2.953, 5.631], [4.506, 1.839, 11.212], [5.343, 2.683, 10.107], [4.42, 7.433, 15.075], [0.892, 5.282, 7.304], [4.426, 1.811, 6.392], [4.299, 2.592, 7.815], [5.72, 2.302, 5.544], [7.691, 2.134, 23.872], [0.663, 3.156, 20.182], [2.438, 0.991, 24.292], [0.826, 8.674, 20.151], [4.191, 2.141, 23.872], [5.899, 9.747, 20.601], [9.076, 5.221, 14.954], [2.435, 6.244, 24.3], [0.688, 3.394, 22.293], [9.438, 8.684, 24.241], [0.724, 6.992, 18.987], [9.971, 4.238, 16.776], [4.084, 2.891, 20.268], [5.943, 0.99, 24.295], [3.981, 4.051, 18.625], [7.729, 4.688, 18.726], [4.395, 9.424, 18.52], [7.678, 3.177, 20.12], [1.024, 4.683, 18.773], [0.686, 5.92, 22.485], [4.186, 7.394, 23.869], [2.681, 10.337, 17.782], [9.439, 10.052, 22.763], [5.708, 5.443, 18.704], [7.549, 8.431, 20.216], [5.881, 4.452, 20.593], [9.592, 5.574, 18.444], [5.948, 7.17, 20.143], [9.436, 6.242, 24.302], [0.688, 2.137, 23.872], [5.94, 10.055, 22.766], [5.514, 1.018, 16.692], [5.938, 6.246, 24.299], [10.492, 1.95, 15.566], [4.628, 9.967, 14.385], [2.489, 4.674, 20.693], [7.691, 0.669, 22.474], [5.938, 3.433, 24.246], [9.439, 3.429, 24.255], [2.438, 10.058, 22.763], [2.435, 8.686, 24.235], [0.687, 8.646, 22.282], [7.689, 7.391, 23.872], [0.687, 0.672, 22.477], [9.438, 4.801, 22.78], [7.698, 3.392, 22.293], [5.934, 8.687, 24.241], [6.15, 6.839, 17.469], [4.189, 8.646, 22.283], [7.784, 3.648, 15.209], [3.912, 2.8, 16.973], [2.527, 9.684, 20.54], [0.401, 2.161, 18.269], [5.933, 0.561, 18.841], [4.484, 5.357, 13.378], [7.693, 8.641, 22.285], [4.187, 5.919, 22.486], [1.049, -0.015, 11.779], [4.192, 0.672, 22.479], [5.938, 4.807, 22.777], [2.44, 3.432, 24.247], [8.64, 7.287, 19.034], [1.501, 6.264, 13.292], [9.129, 6.543, 16.47], [0.686, 7.393, 23.869], [8.54, 5.773, 13.144], [4.221, 8.291, 20.163], [9.437, 0.986, 24.293], [9.46, 9.583, 20.565], [7.69, 5.918, 22.485], [2.435, 4.805, 22.776], [4.19, 3.394, 22.29], [8.981, 2.07, 13.813], [7.54, 9.642, 18.544], [0.676, 2.944, 16.694], [6.405, 5.684, 15.031], [6.056, 0.206, 15.218], [9.456, 2.021, 20.427], [2.744, 9.14, 16.18], [4.046, 1.482, 18.651], [1.276, 7.565, 12.388], [7.107, 9.474, 15.629], [7.615, 1.765, 18.591], [7.7, 8.001, 17.037], [10.481, 8.514, 13.044], [3.694, 6.576, 18.794], [5.907, 1.924, 20.368], [2.28, 8.317, 10.868], [2.22, 5.957, 19.474], [2.283, 2.103, 20.49], [0.648, 2.327, 12.557], [4.153, 8.939, 11.78], [9.411, 0.606, 18.861], [2.212, 3.759, 16.419], [0.81, 9.862, 18.49], [2.37, 7.222, 20.718]]}, "run_times": ["melt and quench of 2 cells with the learned potential PET-MAD, 64 runs (168 atoms): 2,407 to 5,410 s each on 4 vCPUs (AMD EPYC, Intel Xeon).", "r²SCAN relaxation, 128 runs (168 atoms): 108 to 1,601 s each on 16 vCPUs (AMD EPYC, Intel Xeon).", "HSE06 single point, 4 runs (168 atoms): 664 to 1,218 s each on 16 vCPUs (AMD EPYC, Intel Xeon)."]}